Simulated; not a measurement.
{"formula": "YTiIr2Al", "space_group": "I-4m2", "property": "relaxed structure and formation energy", "method": {"name": "r²SCAN", "program": "dft", "known_error": "On alloys and other crystals with few anions or none in our tests, it missed measured formation enthalpies by 0.05 eV per atom and volumes by 1.5% on average. Its competing phases and elements may have used any of our builds. Put on one zero, their energies agreed within 0.13 meV per atom in nine of ten, but about one magnetic run in fifty ended in another state."}, "notes": ["A learned potential took the relaxation's first steps, and DFT finished it. No distortion of lower symmetry was looked for, except any that an order of spins or orbitals brings, so the crystal may be unstable against one.", "The values with spin–orbit coupling rest on a further run, with no atom moved. All the others leave it out.", "The hull is built from a list of measured and predicted phases of these elements, in the same method. Most of those were relaxed by a learned potential and then loosely by DFT, which in a few left the potential's cell as it was.", "In our tests the cohesive energies of 22 transition metals missed by 0.4 eV per atom on average, and a compound carries its elements' errors in proportion.", "The states at the Fermi level are averaged over about 0.1 eV.", "The formation energy is relative to hcp Y (ferromagnetic in r²SCAN, unlike the real metal; the moments lower that metal by about 40 meV per Y atom), ω-Ti (lower in r²SCAN than its usual form), fcc Ir and fcc Al.", "Our list of phases has no other structure of this formula, so none was compared."], "values": {"formation_energy_eV_per_atom": -0.969, "energy_above_hull_meV_per_atom": 25, "cohesive_energy_eV_per_atom": 6.3, "band_gap_eV": 0.0, "states_at_fermi_level_per_eV_per_atom": 0.72, "unenhanced_sommerfeld_coefficient_mJ_per_K2_per_mol_of_atoms": 1.7, "density_g_per_cm3": 9.89, "volume_Å3_per_atom": 18.42, "magnetic_order": "none", "formation_energy_with_spin_orbit_eV_per_atom": -0.965, "band_gap_with_spin_orbit_eV": 0.0, "states_at_fermi_level_with_spin_orbit_per_eV_per_atom": 0.63, "dimensions_of_bonding": 3, "is_polar": false, "nearest_neighbours_Å": {"Ir–Al": 2.53, "Ti–Ir": 2.53, "Y–Ir": 3.13}, "neighbours": {"Y": "8 Ir at 3.13 Å, 4 Ti at 3.49 Å and 4 Al at 3.49 Å", "Ti": "4 Ir at 2.53 Å, 4 Al at 2.84 Å and 4 Y at 3.49 Å [distorted cuboctahedron]", "Ir": "2 Ti at 2.53 Å, 2 Al at 2.53 Å, 1 Ir at 2.62 Å and 4 Y at 3.13 Å", "Al": "4 Ir at 2.53 Å, 4 Ti at 2.84 Å and 4 Y at 3.49 Å [distorted cuboctahedron]"}, "lowest_mixture_of_other_formulas": [{"formula": "YIrAl", "space_group": "Pnma", "share_of_atoms": 0.4, "formation_energy_eV_per_atom": -1.014, "structure_is_by_analogy": true}, {"formula": "YTi2Ir2", "space_group": "I4/mmm", "share_of_atoms": 0.333, "formation_energy_eV_per_atom": -0.903, "structure_is_from": "OQMD"}, {"formula": "Ir2TiAl", "space_group": "I4/mmm", "share_of_atoms": 0.267, "formation_energy_eV_per_atom": -1.078, "structure_is_from": "OQMD"}], "energy_above_that_mixture_meV_per_atom": 25}, "structure": {"cell": {"a": 4.021, "c": 11.392}, "sites": [["Y", "2a", 0, 0, 0], ["Ti", "2c", 0, 0.5, 0.25], ["Ir", "4e", 0, 0, 0.3852], ["Al", "2d", 0, 0.5, 0.75]], "relaxed_in": "r²SCAN", "before_relaxation": {"source": "a calculated one from the Alexandria database", "space_group": "I-4m2", "cell": {"a": 4.028, "c": 11.506}, "sites": [["Y", "2a", 0, 0, 0], ["Ti", "2c", 0, 0.5, 0.25], ["Ir", "4e", 0, 0, 0.3854], ["Al", "2d", 0, 0.5, 0.75]]}}, "notes_on_the_results": {"notes": ["No lower state came from starting with parallel or opposed spins."]}, "run_times": {"relaxation_and_ground_state": ["The learned potential PET-MAD, first guess at the structure, which DFT may not use (5 atoms): 19 s on 4 vCPUs (AMD EPYC).", "r²SCAN single point, 10 runs: from 7 s (5 atoms, 392 k-points, light settings) to 34 s (10 atoms, 200 k-points, spin-polarised, light settings) on 4 vCPUs (AMD EPYC), summing to 2.1 min.", "r²SCAN single point (10 atoms, 288 k-points, spin-polarised, light settings): 16 s on 16 vCPUs (AMD EPYC).", "r²SCAN relaxation (5 atoms, 400 k-points, 6 steps): 15 s on 4 vCPUs (AMD EPYC).", "r²SCAN single point with band energies (5 atoms, 512 k-points, bands at 187 k-points): 14 s on 4 vCPUs (AMD EPYC).", "r²SCAN single point with density of states (5 atoms, 243 k-points, 1,944-point k-mesh for the density of states): 11 s on 4 vCPUs (AMD EPYC).", "r²SCAN+SOC single point with density of states (5 atoms, 243 k-points, 1,944-point k-mesh for the density of states): 13 s on 16 vCPUs (AMD EPYC).", "Together these used 20 vCPU-minutes."]}}